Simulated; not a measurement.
{"formula": "MoFe11C4", "space_group": "P1", "property": "Bader charges", "method": {"name": "r²SCAN, with Bader's analysis of the density", "program": "our DFT code", "known_error": "In our tests on over 100 crystals, our DFT code's and VASP's mean charges of an element differed by 0.01 e in the median, and by about 0.3 e at most, in perchlorates, where our DFT code's match a calculation with all the electrons."}, "notes": ["Sites are numbered by element in the order of the structure's list, and are given only where an element's atoms differ by 0.05 e or more.", "A Bader charge is not an oxidation state: in a salt it's usually smaller, and in an alloy it also counts how the atoms share the space.", "Our own script averages the atoms' charges, and gives any maximum of the density on a bond between two like atoms of a non-metal or metalloid to those atoms.", "Electrons between the atoms, as in an electride, count as an atom's unless the density has a maximum there.", "The remaining notes are on the crystal's structure and ground state.", "r²SCAN puts the magnetic metals Cr, Fe and Co too low in energy beside many of their compounds, so one that has been made can seem unstable, most of all where that element is among its competing phases.", "r²SCAN can give a metal moments that are too large, or that the real one lacks, and can choose the wrong order."], "values": {"mean_charges_e": {"Mo": 0.77, "Fe": 0.43, "C": -1.37}, "charges_of_unlike_sites_e": {"Fe1": 0.39, "Fe2": 0.46, "Fe3": 0.39, "Fe4": 0.39, "Fe5": 0.5, "Fe6": 0.38, "Fe7": 0.4, "Fe8": 0.47, "Fe9": 0.44, "Fe10": 0.42, "Fe11": 0.49, "C1": -1.39, "C2": -1.33, "C3": -1.39, "C4": -1.39}, "mean_basin_volumes_Å3": {"Mo": 12.8, "Fe": 10.2, "C": 9.1}}, "structure": {"cell": {"a": 4.641, "b": 5.209, "c": 6.648, "alpha": 90.18, "beta": 89.3, "gamma": 90.42}, "sites": [["Mo", "1a", 0, 0, 0], ["Fe", "1a", 0.0101, 0.7058, 0.6812], ["Fe", "1a", 0.0015, -0.0069, 0.3865], ["Fe", "1a", 0.1624, 0.4971, -0.0006], ["Fe", "1a", 0.1684, 0.2195, 0.6824], ["Fe", "1a", 0.1878, 0.4911, 0.3719], ["Fe", "1a", 0.5017, 0.8363, 0.8605], ["Fe", "1a", 0.5067, 0.1341, 0.1865], ["Fe", "1a", 0.5027, 0.8501, 0.4907], ["Fe", "1a", 0.6522, 0.3522, 0.8613], ["Fe", "1a", 0.663, 0.6278, 0.1781], ["Fe", "1a", 0.6867, 0.3513, 0.4934], ["C", "1a", 0.2823, 0.8018, 0.1869], ["C", "1a", 0.396, 0.5454, 0.6683], ["C", "1a", 0.7818, 0.0402, 0.6825], ["C", "1a", 0.8979, 0.3028, 0.1985]], "relaxed_in": "r²SCAN", "starting_structure": "a calculated one from the Alexandria database"}, "ground_state": {"method": "r²SCAN", "program": "our DFT code", "energy_above_hull_meV_per_atom": 199, "magnetic_order": "ferromagnetic"}, "run_times": {"this_property": ["Our DFT code, r²SCAN single point with Bader charges (16 atoms, 540 k-points, spin-polarised): 4.0 min on 16 vCPUs (Intel Xeon)."]}}